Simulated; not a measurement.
{"formula": "La5Pd2Bi", "space_group": "I4/mcm", "property": "orbital make-up of the electronic states", "method": {"name": "r²SCAN, with Löwdin's projections of the states", "program": "our DFT code", "known_error": "In our tests on 61 crystals, our DFT code and VASP agreed within 0.05 eV on a centre and 1 point on a share nine times in ten, but another choice of orbitals often changes a share by 10 to 60% of itself, and typically moves a centre by 0.1 eV, or by 0.3 for an early metal's d and 0.7 for a metal's p."}, "notes": ["Our DFT code projects the states on free atoms' orbitals, made orthogonal by Löwdin's method, and our own script averages over energy, so counts and shares are approximate.", "A shell's centre is the mean energy of the middle 80% of its filled states, over all its element's atoms, and its marks are the means around their 10% and 90% points. Its count includes its share of the bonds, so a formally empty shell has one too.", "Energies are from the Fermi level, and states are counted down to −12 eV, or −17 for La 5d, Bi 6s and Bi 6p. A shell may have gaps between its marks, so its centre is a mean and needn't be a level. Weight in a distant band can pull a mark far out, and the centre too.", "Densities of states are of both spins, and are converged to about 5%, except beside narrow peaks and in dips. Those at the Fermi level are averaged over about 0.1 eV, so beside a steep edge they take in its tail.", "The rest of the states lies in shells that aren't named, such as most elements' outer s, or in no orbital, as between the atoms. Most metals' empty p shells aren't projected on, so their neighbours' counts and shares take in part of that weight.", "The d shell of La is wide enough to take in part of the neighbours' states, so its weight in the filled states and at the Fermi level can be too high.", "The f shell of La is empty in the free atom, so its count is mixed in from other states, and its weight in the filled states and at the Fermi level depends much on the projection.", "These states are calculated without spin–orbit coupling, which would split Bi 6p."], "caution": "The crystal's structure or ground state is in some doubt; see the notes after the results.", "structure": {"cell": {"a": 8.322, "c": 14.078}, "sites": [["La", "4c", 0, 0, 0], ["La", "16l", 0.1535, 0.6535, 0.1394], ["Pd", "8h", 0.3598, 0.8598, 0], ["Bi", "4a", 0, 0, 0.25]], "relaxed_in": "r²SCAN", "starting_structure": "a calculated one from the Alexandria database"}, "values": {"filled_shells": {"La 5d": {"electrons_per_atom": 2.1, "centre_eV": -1.73, "lower_mark_eV": -3.7, "upper_mark_eV": -0.2}, "La 4f": {"electrons_per_atom": 0.1, "centre_eV": -1.65, "lower_mark_eV": -3.6, "upper_mark_eV": -0.1}, "Pd 4d": {"electrons_per_atom": 9.2, "centre_eV": -3.46, "lower_mark_eV": -3.9, "upper_mark_eV": -2.9}, "Bi 6s": {"electrons_per_atom": 1.6, "centre_eV": -11.06, "lower_mark_eV": -11.2, "upper_mark_eV": -10.7}, "Bi 6p": {"electrons_per_atom": 3.6, "centre_eV": -2.67, "lower_mark_eV": -3.6, "upper_mark_eV": -1.6}}, "states_at_the_fermi_level_per_eV_per_atom": 0.92, "mean_states_per_eV_per_atom_in_ranges_from_the_fermi_level": {"−1.5 to 0 eV": 0.67, "−0.3 to 0 eV": 0.84, "0 to 0.3 eV": 1.17, "0 to 1.5 eV": 1.54}, "shares_at_the_fermi_level_percent": {"La 5d": 72, "La 4f": 8, "Pd 4d": 4, "Bi 6p": 2, "the rest": 14}, "states_at_the_fermi_level_per_eV_per_atom_of_its_element": {"La 5d": 1.05, "La 4f": 0.12, "Pd 4d": 0.14, "Bi 6s": 0.033, "Bi 6p": 0.17}}, "ground_state": {"method": "r²SCAN", "program": "our DFT code", "energy_above_hull_meV_per_atom": 42, "magnetic_order": "ferromagnetic"}, "notes_on_the_results": {"notes": ["Within 1.5 eV of the Fermi level the density of states, per eV and atom and averaged over about 0.1 eV, is highest (2.72) at the upper end of that range. Within 1.5 eV of the Fermi level it is lowest (0.036) at the lower end of that range.", "The remaining notes are on the crystal's structure and ground state.", "DFT often gives a metal weak moments that the real one lacks, so this one's may not be real."]}, "run_times": {"this_property": ["Our DFT code, r²SCAN single point with density of states, 2 runs (16 atoms, 5×5×5 k-mesh, 10×10×10 k-mesh for the density of states, spin-polarised): 1.9 to 3.4 min each on 16 vCPUs (Intel Xeon)."]}}